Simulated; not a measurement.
{"formula": "Ba3CuAg", "space_group": "C2/m", "property": "plasma frequency and Fermi velocity", "method": {"name": "r²SCAN+rVV10", "program": "The DFT code and BoltzTraP2 26.3.1", "known_error": "In our tests on 28 metals, its plasma frequencies missed the measured ones by 13% in the median and were mostly too high, most of all in the magnets Fe and FeSn, at 1.7 and 2.6 times the measured."}, "notes": ["BoltzTraP2 interpolated the bands from 1171 irreducible k-points. The sums over the Fermi surface are at 300 K, without spin–orbit coupling. The plasma frequency is Drude's, unscreened. All electrons are taken to have one mean free path λ, which isn't calculated. Correlations that make electrons heavier are left out.", "These are the figures of the magnetic order that is given, and can change much with that order.", "The remaining notes are on the crystal's structure and ground state.", "r²SCAN+rVV10 can give a metal moments that are too large, or that the real one lacks, and can choose the wrong order."], "caution": "The crystal's structure or ground state is in some doubt; see the notes after the results.", "values": {"plasma_frequency_eV": 1.89, "rms_fermi_velocity_1e5_m_per_s": 2.71, "resistivity_times_mean_free_path_1e-16_ohm_m2": 40.6, "lowest_plasma_frequency_eV": 1.5, "highest_plasma_frequency_eV": 2.16, "resistivity_times_mean_free_path_along_best_axis_1e-16_ohm_m2": 32.5, "resistivity_times_mean_free_path_along_worst_axis_1e-16_ohm_m2": 64.1, "spin_polarisation_of_current_percent": 6}, "structure": {"cell": {"a": 19.041, "b": 4.4, "c": 9.966, "beta": 101.28}, "sites": [["Ba", "4i", 0.0602, 0, 0.3411], ["Ba", "4i", 0.2224, 0, 0.7015], ["Ba", "4i", 0.3974, 0, 0.0435], ["Cu", "4i", 0.2322, 0, 0.0332], ["Ag", "4i", 0.4287, 0, 0.3978]], "relaxed_in": "r²SCAN+rVV10", "starting_structure": "a calculated one from the Alexandria database"}, "ground_state": {"method": "r²SCAN+rVV10", "program": "dft", "energy_above_hull_meV_per_atom": 30, "magnetic_order": "ferromagnetic", "kind_of_order_is_decided_in_this_method": false}, "notes_on_the_results": {"notes": ["The plasma frequency is 2.16 eV at 2° from a, 1.94 along b and 1.50 at 2° from the normal to the ab plane, with a root mean square of 1.89.", "The resistivity times λ is 32.5 × 10⁻¹⁶ Ω m² along a, 36.4 along b and 64.1 normal to the ab plane, with a harmonic mean of 40.6.", "The mean plasma frequency is 1.37 eV for the majority spin and 1.29 eV for the minority spin, which add in squares. In these sums the two spins have 0.40 and 0.36 states per eV and atom, with root-mean-square velocities of 2.71 and 2.72 × 10⁵ m/s. With one relaxation time, the current's spin polarisation is 6%, in favour of the majority spin.", "The remaining notes are on the crystal's structure and ground state.", "The magnetic order is undecided, since no order with opposed spins was tried."]}, "run_times": {"this_property": ["r²SCAN+rVV10 single point with band energies, 8 runs (10 atoms, 240 k-points, spin-polarised): from 58 s (bands at 60 k-points) to 1.9 min (bands at 586 k-points) on 16 vCPUs (AMD EPYC), summing to 12 min.", "BoltzTraP2, band interpolation and Boltzmann transport, 4 runs (10 atoms, 15 bands): from 3 s (157 irreducible k-points) to 10 s (1,171 irreducible k-points) on 4 vCPUs (AMD EPYC), summing to 21 s.", "Together these used 3.1 vCPU-hours."]}}